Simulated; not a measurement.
{"material": "amorphous Y₂O₃", "defect": "Be in place of Y", "method": "These results are calculated by density functional theory, in the hybrid HSE06 unless a key names another functional. The film is modelled by 6 periodic cells, with no surface, which were chosen from 12 for a low energy and a wide gap. First the learned potential PET-MAD-S 1.6 quenched them from the melt at about 600 K/ps, with springs to keep hot anions from pairing. r²SCAN then aged each by keeping whichever of over 100 local disturbances lowered it, and r²SCAN+rVV10 relaxed it to zero stress. Plain r²SCAN then relaxed its atoms once more. Each site is a random Y atom of a cell. The film only relaxes about the defect, and isn't melted or annealed with it, so an impurity that was there during growth may be bonded otherwise. Our plane-wave PAW DFT code relaxed each charge at fixed volume and spin, first in r²SCAN (500 eV) from distorted starts and from the neighbouring charges' structures, and then in HSE06 (450 eV) from the best of those, at the k-point (¼, ¼, ¼), with Γ too for the band edges. Spin–orbit coupling and zero-point motion are left out. Charged cells have Kumagai and Oba's correction, and vertical levels that of Gake et al., both in our own code, with the film's dielectric constants from perturbation theory in r²SCAN, at Γ in one to three of its cells.", "known_error": "In our tests, mostly on vacancies, H and main-group guests in oxides and nitrides, a site's thermodynamic level in HSE06 moved by 0.05 eV in VASP at the same structures (root mean square), by 0.2 in a cell four times as large, and by 0.2 with 60% more starts, which moved a mean of six sites by 0.1. Most hardly moved, and a few by 1 eV or more. Those starts moved HSE06's vertical levels by 0.4 eV, and formation energies in both HSE06 and r²SCAN by 0.2, apart from two sites in Si₃N₄. Where we compared them, HSE06's gaps of such cells lay from about 1.5 eV under measured ones (SiO₂ and AlN) to about 1 over (Nb₂O₅), so whether a level near an edge is in a real film's gap isn't settled.", "check_against_measurements": "In HSE06, eleven vertical levels in amorphous oxides were 0.9 eV from measured absorption, photoemission and detrapping energies (root mean square), which misses our bar of 0.6, though an absorption also has the attraction that these leave out. The error in a change was 1.2 eV, against 2.1 for predicting none. HSE06's thermodynamic levels in two silicate glasses failed against redox potentials in melts: under 80% of pairs were in order, and changes were worse than predicting none. A melt compensates each charge and these cells don't, and the errors follow the defect's charge, by about 1 eV for each unit.", "definitions": "A level is the Fermi level at which two relaxed charges are equal in energy, whatever barrier lies between them. A vertical level keeps the atoms of its first charge, and has no attraction between electron and hole. Each method's edges are its own highest filled and lowest empty levels of the same cell with nothing added. They can be tail states, and they and the film's own traps can lie on the miscoordinated atoms that a fast quench leaves. U is the level at which a charge gains an electron less that at which it loses one. It is given only at sites where every carrier is on or beside the defect, and the spin on the Be changes in both steps with no bond between anions made or broken, so its mean needn't be the difference of the mean levels. A carrier counts as spread if under about half of it lies in a sphere of 15 atoms' volume. So small a cell can't hold a shallow, hydrogen-like state. A state with no unpaired electron is spin-restricted. Each method has its own state of each charge, which is the lowest that it found, except that one with a spread carrier has to be 0.7 eV lower to count, and one with a carrier trapped elsewhere 0.5 eV. Charges that weren't tried can be lower, as the film itself can trap further carriers. A bond is any contact within 0.45 Å of the covalent radii's sum that no third atom bridges at over 80°. Formation energies have the Fermi level at the method's own valence edge, and exchange atoms with hcp Be and hcp Y. They leave out what the glass itself gained, where undoing the defect shows a gain. If the Be held all the change, its formal valence would be the charge plus 3.", "charges_tried": ["0", "−1"], "sites": 6, "levels": [{"charges": "0/−1", "above_valence_edge_in_hse06_ev": {"mean": 0.92, "standard_deviation": 0.19, "sites": 6}, "below_conduction_edge_in_hse06_ev": {"mean": 4.28, "standard_deviation": 0.18, "sites": 6}, "above_valence_edge_by_site_in_hse06_ev": [1.06, 0.96, 0.99, 0.61, 0.77, 1.12], "above_valence_edge_where_all_carriers_are_on_or_beside_the_defect_in_hse06_ev": {"mean": 0.85, "standard_deviation": 0.2, "sites": 4}, "above_valence_edge_in_r2scan_ev": {"mean": 0.33, "standard_deviation": 0.08, "sites": 6}, "notes_on_hse06": ["At 4 of the 6 sites the spin changes on the atoms beside the Be, and hardly on the Be itself.", "At 2 of the 6 sites a carrier lies mainly on the film's atoms beyond the defect's first neighbours at charge 0, in a trap that the film has anyway or that the defect made."]}], "vertical_levels": [{"from_charge": "0", "to_charge": "−1", "above_valence_edge_in_hse06_ev": {"mean": 2.6, "standard_deviation": 0.3, "sites": 4}, "below_conduction_edge_in_hse06_ev": {"mean": 2.6, "standard_deviation": 0.23, "sites": 4}, "above_valence_edge_by_site_in_hse06_ev": [2.99, 2.57, null, 2.25, 2.59, null], "notes_on_hse06": ["At 2 of the 6 sites there is no value, as a carrier lay away from the defect, the orbital nearest the gap wasn't the defect's, the changed state wasn't found on it, or a calculation failed. The mean leaves such sites out."]}], "states_in_hse06": [{"charge": "0", "sites_by_where_its_carriers_lie": {"on or beside the defect": 4, "some trapped elsewhere in the film": 2}, "sites_where_it_is_the_lowest_of_the_charges_tried_somewhere_in_the_gap": 6, "sites_by_unpaired_electrons": {"1": 6}, "sites_by_element_with_most_spin": {"O": 6}, "the_guests_spin_and_bonds_are_of": "the 4 of these sites with no carrier elsewhere", "spin_on_the_added_Be_where_the_state_has_unpaired_electrons": {"mean": 0.0, "standard_deviation": 0.01, "sites": 4}, "bonds_of_the_added_Be": {"O": {"mean_number": 3.2, "mean_length_angstrom": 1.6}}, "formation_energy_in_r2scan_ev": {"mean": 5.31, "standard_deviation": 0.53, "sites": 6}}, {"charge": "−1", "sites_where_it_is_the_lowest_of_the_charges_tried_somewhere_in_the_gap": 6, "sites_by_unpaired_electrons": {"0": 6}, "bonds_of_the_added_Be": {"O": {"mean_number": 3.0, "mean_length_angstrom": 1.57}}, "formation_energy_in_r2scan_ev": {"mean": 5.64, "standard_deviation": 0.53, "sites": 6}}], "film": {"cells": 6, "atoms_in_a_cell": {"O": 63, "Y": 42}, "atoms_of_all_its_cells_by_number_of_bonds_in_r2scan": {"O": {"3": 35, "4": 296, "5": 45, "6": 2}, "Y": {"5": 39, "6": 160, "7": 53}}, "density_in_r2scan_rvv10_g_per_cm3": 5.09, "static_dielectric_constant_in_r2scan": 17.94, "electronic_dielectric_constant_in_r2scan": 3.91, "gap_in_hse06_ev": 5.2, "gap_in_r2scan_ev": 4.19, "cells_found_to_trap_one_hole_stably_with_nothing_added_in_hse06": "6 of 6", "level_of_that_hole_above_valence_edge_in_hse06_ev": {"mean": 0.88, "standard_deviation": 0.12, "sites": 6}, "cells_found_to_trap_one_electron_stably_with_nothing_added_in_hse06": "6 of 6", "level_of_that_electron_above_valence_edge_in_hse06_ev": {"mean": 4.74, "standard_deviation": 0.13, "sites": 6}}, "run_times": ["a batch of r²SCAN relaxations in our DFT code, 58 runs (105 atoms): 16 to 772 s each on 16 vCPUs (AMD EPYC).", "a batch of r²SCAN single points in our DFT code, 6 runs (105 atoms): 10 to 14 s each on 16 vCPUs (AMD EPYC).", "a batch of HSE06 relaxations in our DFT code, 25 runs (105 atoms): 90 to 3,059 s each on 16 vCPUs (AMD EPYC, Intel Xeon).", "a batch of HSE06 single points in our DFT code, 10 runs (105 atoms): 34 to 128 s each on 16 vCPUs (AMD EPYC)."]}